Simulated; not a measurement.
{"formula": "LaAu2Zn6", "space_group": "P4/mmm", "property": "relaxed structure and formation energy", "method": {"name": "r²SCAN", "program": "our DFT code", "known_error": "On alloys and other crystals with few anions or none in our tests, it missed measured formation enthalpies by 0.05 eV per atom and volumes by 1.5% on average. Its competing phases and elements may have used any of our builds. Put on one zero, their energies agreed within 0.13 meV per atom in nine of ten, but about one magnetic run in fifty ended in another state."}, "notes": ["The values with spin–orbit coupling rest on a further run, with no atom moved. All the others leave it out. In our tests on six compounds, our DFT code and VASP differed by 0.01 eV per atom on average in the coupling's effect on the formation energy.", "The hull is built from a list of measured and predicted phases of these elements, in the same method. Most of those were relaxed by a learned potential and then loosely by DFT, which in a few left the potential's cell as it was.", "In our tests the cohesive energies of 22 transition metals missed by 0.4 eV per atom on average, and a compound carries its elements' errors in proportion.", "The states at the Fermi level are averaged over about 0.1 eV.", "A label such as Zn1 counts that element's sites, in the structure's order.", "The formation energy is relative to double hcp La, fcc Au and hcp Zn.", "Our list of phases has no other structure of this formula, so none was compared."], "structure": {"cell": {"a": 4.233, "c": 8.971}, "sites": [["La", "1a", 0, 0, 0], ["Au", "2h", 0.5, 0.5, 0.1523], ["Zn", "1b", 0, 0, 0.5], ["Zn", "1d", 0.5, 0.5, 0.5], ["Zn", "4i", 0, 0.5, 0.3214]], "relaxed_in": "r²SCAN", "before_relaxation": {"source": "a calculated one from the Alexandria database", "space_group": "P4/mmm", "cell": {"a": 4.265, "c": 9.182}, "sites": [["La", "1a", 0, 0, 0], ["Au", "2h", 0.5, 0.5, 0.1494], ["Zn", "1b", 0, 0, 0.5], ["Zn", "1d", 0.5, 0.5, 0.5], ["Zn", "4i", 0, 0.5, 0.317]]}}, "values": {"formation_energy_eV_per_atom": -0.352, "energy_above_hull_meV_per_atom": 67, "cohesive_energy_eV_per_atom": 2.53, "band_gap_eV": 0.0, "states_at_fermi_level_per_eV_per_atom": 0.31, "unenhanced_sommerfeld_coefficient_mJ_per_K2_per_mol_of_atoms": 0.74, "density_g_per_cm3": 9.56, "volume_Å3_per_atom": 17.86, "magnetic_order": "none", "formation_energy_with_spin_orbit_eV_per_atom": -0.364, "band_gap_with_spin_orbit_eV": 0.0, "states_at_fermi_level_with_spin_orbit_per_eV_per_atom": 0.32, "dimensions_of_bonding": 3, "is_polar": false, "nearest_neighbours_Å": {"Au–Zn": 2.6, "Zn–Zn": 2.65, "La–Au": 3.29}, "neighbours": {"La": "8 Au at 3.29 Å and 8 Zn at 3.58 Å", "Au": "4 Zn at 2.60 Å, 1 Au at 2.73 Å and 4 La at 3.29 Å [1 more Zn at 3.12 Å]", "Zn1": "12 Zn (8 at 2.65 and 4 at 2.99 Å) [distorted cuboctahedron]", "Zn2": "12 Zn (8 at 2.65 and 4 at 2.99 Å)", "Zn3": "2 Au at 2.60 Å, 9 Zn (4 at 2.65, 4 at 2.99 and 1 at 3.21 Å) and 2 La at 3.58 Å"}, "lowest_mixture_of_other_formulas": [{"formula": "LaAu2Zn9", "space_group": "I4_1/amd", "share_of_atoms": 0.762, "formation_energy_eV_per_atom": -0.356, "structure_is_from": "Alexandria"}, {"formula": "LaAu2Zn2", "space_group": "I4/mmm", "share_of_atoms": 0.238, "formation_energy_eV_per_atom": -0.622, "structure_is_from": "OQMD"}], "energy_above_that_mixture_meV_per_atom": 67}, "notes_on_the_results": {"notes": ["DFT reaches this structure both by itself and after a learned potential has taken the relaxation's first steps. No distortion of lower symmetry was looked for, except any that an order of spins or orbitals brings, so the crystal may be unstable against one.", "No lower state came from starting with parallel spins."]}, "run_times": {"relaxation_and_ground_state": ["The learned potential PET-MAD, first guess at the structure, which DFT may not use (9 atoms): 11 s on 4 vCPUs (AMD EPYC).", "Our DFT code, r²SCAN single point, 6 runs (9 atoms): from 9 s (196 k-points, light settings) to 20 s (576 k-points) on 4 vCPUs, summing to 78 s.", "Our DFT code, r²SCAN relaxation, 2 runs (9 atoms): 12 s (100 k-points, 5 steps) and 23 s (216 k-points, 6 steps) on 4 vCPUs (Intel Xeon).", "Our DFT code, r²SCAN relaxation (9 atoms, 576 k-points, 5 steps): 10 s on 16 vCPUs (AMD EPYC).", "Our DFT code, r²SCAN single point with band energies (9 atoms, 294 k-points, bands at 144 k-points): 7 s on 16 vCPUs (AMD EPYC).", "Our DFT code, r²SCAN single point with density of states (9 atoms, 128 k-points, 1,024-point k-mesh for the density of states): 17 s on 4 vCPUs (Intel Xeon).", "Our DFT code, r²SCAN+SOC single point with density of states (9 atoms, 128 k-points, 1,024-point k-mesh for the density of states): 17 s on 16 vCPUs (AMD EPYC).", "Together these used 18 vCPU-minutes."]}}